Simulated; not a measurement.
{"formula": "GdNi12B6", "space_group": "Cmc2_1", "property": "magnetic ground state among collinear orders", "method": {"name": "r²SCAN", "program": "dft", "known_error": "On compounds whose moments are Gd's in our tests, it told rightly whether a magnet has a net moment or is an antiferromagnet in 74 of 88, and gave a net moment to 14 of the 68 antiferromagnets. Its competing phases and elements may have used any of our builds. Put on one zero, their energies agreed within 0.13 meV per atom in nine of ten, but about one magnetic run in fifty ended in another state."}, "notes": ["The moments are spins alone, and a site's is that within a sphere whose radius is about 0.4 of its atom's shortest bond.", "r²SCAN can choose the wrong magnetic order in a metal."], "caution": "Some of these results are doubtful; see the notes after them.", "structure": {"cell": {"a": 9.487, "b": 7.308, "c": 10.915}, "sites": [["Gd", "4a", 0, 0.1673, 0.0008], ["Ni", "4a", 0, 0.2201, 0.3979], ["Ni", "4a", 0, 0.432, 0.5801], ["Ni", "8b", 0.1315, 0.3264, 0.7631], ["Ni", "8b", 0.1314, 0.3429, 0.2218], ["Ni", "8b", 0.1324, 0.0137, 0.2419], ["Ni", "8b", 0.1822, 0.1865, 0.5603], ["Ni", "8b", 0.1922, 0.4646, 0.4299], ["B", "4a", 0, 0.163, 0.6611], ["B", "4a", 0, 0.4876, 0.3403], ["B", "8b", 0.2066, 0.1935, 0.3754], ["B", "8b", 0.2151, 0.4591, 0.6122]], "relaxed_in": "r²SCAN", "starting_structure": "a calculated one from the Materials Project"}, "values": {"magnetic_order": "antiferromagnetic", "kind_of_order_is_decided_in_this_method": false, "net_moment_μB_per_formula_unit": 0.0, "site_moments_μB": {"Gd": [7.04, -7.04]}, "list_of_orders": [{"order": "spins opposed in 1/3 of the Gd–Gd pairs at 5.99 Å, all at 7.31 Å and half at 7.33 Å", "energy_meV_per_magnetic_atom": -0.3}, {"order": "spins opposed in half of the Gd–Gd pairs at 5.99 Å, 3/4 at 7.31 Å and half at 7.33 Å", "energy_meV_per_magnetic_atom": -0.2}, {"order": "the ground state's order (spins opposed in 1/3 of the Gd–Gd pairs at 5.99 Å, half at 7.31 Å and all at 7.33 Å)", "energy_meV_per_magnetic_atom": -0.1}, {"order": "spins opposed in all of the Gd–Gd pairs at 5.99 Å, half at 7.31 Å and none at 7.33 Å", "energy_meV_per_magnetic_atom": 0.0}, {"order": "parallel spins", "energy_meV_per_magnetic_atom": 0}]}, "ground_state": {"method": "r²SCAN", "program": "dft", "energy_above_hull_meV_per_atom": 0}, "notes_on_the_results": {"notes": ["By their coarse meshes of k-points, the list's energies can be several meV off.", "The magnetic order is undecided, since the lowest states are too close to rank with confidence. One of them has a net moment of 7.1 μB per formula unit, and the values are for another. Spins are opposed in 1/3 of the Gd–Gd pairs at 5.99 Å and in half at 7.31 Å. The spins form alternating (001) layers, 5.5 Å apart.", "This is the lowest state found from nine collinear starts. The list's distances and energies, per Gd, are from rougher runs with fewer k-points, on the structure relaxed from parallel spins. With the full k-points, and relaxed only where that promised a gain, this state lies 0.2 meV per Gd below parallel spins. Relaxing this order promised next to no gain, so its structure is the one to which the parallel start relaxed. The order that is lowest in the list has no final run to set against this one, so the pattern of the opposed spins is in doubt. The list leaves out further states, from +0.1 up."]}}